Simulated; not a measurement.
{"formula": "Sm2Mn3Sb4S12", "space_group": "P-1", "property": "refractive index and optical absorption", "method": {"name": "r²SCAN by independent particles, moved to HSE06's gap, without excitons, local fields, phonons or spin–orbit coupling", "program": "our DFT code", "known_error": "We have no test on magnets or with 4f electrons held in the core, and in our tests on 54 other crystals with direct gaps over 1.2 eV, it missed the refractive index measured below the gap by 3% on average."}, "notes": ["In a magnet one shift for all transitions is crude, and those within an ion's own shell, which colour many such crystals, are missing. If p, d or f levels of Sb form a band edge, spin–orbit coupling mixes them, which can brighten a weak or forbidden transition, though not one that parity forbids, and can shrink the spread between polarisations. The 4f electrons of Sm are held in the core, so every transition from or to them is missing, and the real crystal can absorb light below these onsets.", "The onsets share the error of HSE06's gap. In our tests on eight chalcogenides of divalent manganese, HSE06 missed the measured gap by 0.3 eV on average, and was about 1 eV too narrow in the one oxide.", "The remaining notes are on the crystal's structure and ground state.", "Sm is calculated as trivalent, with its 4f electrons held in the core, so their moment and levels are left out. Its PAW file is pslibrary's, regenerated with an added f projector that was set by agreement with VASP.", "Sm's empty 4f level may really lie below the conduction band, and narrow the gap.", "The ground state's values with spin–orbit coupling are our DFT code's without it, plus the changes that VASP finds in r²SCAN, since our DFT code can't add it with our PAW files that hold 4f electrons in the core.", "r²SCAN can choose the wrong magnetic order, or give one to a crystal that really has none."], "caution": "Some of these results are doubtful; see the notes after them.", "structure": {"cell": {"a": 3.877, "b": 10.202, "c": 12.133, "alpha": 93.6, "beta": 98.51, "gamma": 100.7}, "sites": [["Sm", "2i", 0.1135, 0.3455, 0.8622], ["Mn", "1a", 0, 0, 0], ["Mn", "2i", 0.2229, 0.9937, 0.3822], ["Sb", "2i", 0.2829, 0.7349, 0.8201], ["Sb", "2i", 0.493, 0.3351, 0.5523], ["S", "2i", 0.0832, 0.4712, 0.6526], ["S", "2i", 0.1373, 0.0857, 0.1964], ["S", "2i", 0.187, 0.862, 0.544], ["S", "2i", 0.2677, 0.443, 0.1018], ["S", "2i", 0.4174, 0.8187, 0.024], ["S", "2i", 0.478, 0.1967, 0.7123]], "relaxed_in": "r²SCAN", "starting_structure": "a measured one from the Crystallography Open Database"}, "values": {"refractive_index_at_long_wavelengths": 3.03, "electronic_permittivity": 9.17, "refractive_index_at_589_nm": 3.55, "refractive_index_at_589_nm_by_polarisation": {"at 16° from c": 3.35, "at 49° from a": 3.53, "at 41° from b": 3.75}, "birefringence_at_long_wavelengths": 0.258, "birefringence_at_589_nm": 0.393, "abbe_number": null, "onset_of_direct_absorption_at_1_per_μm_eV": 2.07, "onset_above_band_gap_eV": 0.37, "onset_of_direct_absorption_at_10_per_μm_eV": 2.55, "direct_absorption_at_589_nm_per_μm": 1.3, "efficiency_of_an_ideal_solar_cell_0.5_μm_thick_by_direct_absorption_percent": 16.4}, "ground_state": {"method": "r²SCAN", "program": "our DFT code", "energy_above_hull_meV_per_atom": 13, "magnetic_order_without_4f_moments": "antiferromagnetic"}, "notes_on_the_results": {"notes": ["Every transition is moved up by 0.60 eV, which makes the least direct gap 2.03 eV, as in HSE06. The band gap in HSE06 is 1.70 eV, and without phonons nothing is absorbed between the two.", "The transition across r²SCAN's least direct gap is weak: its Kane energy 2|p|²/m is 0.14 eV, as a mean over polarisations. The first transition at that point whose mean Kane energy is 1 eV or more lies 1.12 eV higher.", "Some polarisation reaches 1 per μm at 2.04 eV, and at 2.21 eV all of them do, a spread of 0.18 eV. The first polarisation lies at 9° from b and the last at 26° from a, 86° apart.", "Up to 9 eV, the mean ε₂, smoothed by 0.1 eV, has a peak of 13 at 4.7 eV.", "Light of 589 nm lies above the direct gap, so the index there is the real part of a complex one, which we haven't tested and which can change fast with the wavelength. The mean index rises by 0.4244 from 656 to 486 nm, for an Abbe number of 6.0, which doesn't count, since the crystal absorbs at or near those wavelengths.", "Sunlight (AM1.5G) offers 22.4 mA/cm² above the band gap of 1.70 eV, of which a film 500 nm thick on a mirror, with no reflection at its front, absorbs 12.8 by direct transitions. With only the radiative loss of a perfect absorber with that gap, a film's efficiency would be 16.4%. With so indirect a gap a real film also absorbs with a phonon's help, as silicon does, and could be far more efficient.", "The remaining notes are on the crystal's structure and ground state.", "The crystal's relaxation began in space group C2/m with 21 atoms in the primitive cell, and didn't keep that symmetry.", "Without a U, the gap in r²SCAN of a compound with moments on an open d shell can be several times too narrow."]}, "run_times": {"this_property": ["Our DFT code, HSE06 single point with band energies (42 atoms, 6 k-points, bands at 8 k-points, spin-polarised): 14 min on 32 vCPUs (AMD EPYC).", "Our DFT code, r²SCAN single point with independent-particle optics, 2 runs (42 atoms, 48 k-points, spin-polarised): 96 s (1 k-point for the optics, 110 empty bands) and 71 min (223 empty bands, k·p interpolation between the k-points) on 16 vCPUs (AMD EPYC).", "Together these used 27 vCPU-hours."]}}